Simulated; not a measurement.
{"formula": "Ti2AuAl2", "space_group": "P4/mbm", "property": "relaxed structure and formation energy", "method": {"name": "r²SCAN", "program": "our DFT code", "known_error": "On alloys and other crystals with few anions or none in our tests, it missed measured formation enthalpies by 0.05 eV per atom and volumes by 1.5% on average. Its competing phases and elements may have used any of our builds. Put on one zero, their energies agreed within 0.13 meV per atom in nine of ten, but about one magnetic run in fifty ended in another state."}, "notes": ["A learned potential took the relaxation's first steps, and DFT finished it. No distortion of lower symmetry was looked for, except any that an order of spins or orbitals brings, so the crystal may be unstable against one.", "The values with spin–orbit coupling rest on a further run, with no atom moved. All the others leave it out. In our tests on six compounds, our DFT code and VASP differed by 0.01 eV per atom on average in the coupling's effect on the formation energy.", "The hull is built from a list of measured and predicted phases of these elements, in the same method. Most of those were relaxed by a learned potential and then loosely by DFT, which in a few left the potential's cell as it was.", "In our tests the cohesive energies of 22 transition metals missed by 0.4 eV per atom on average, and a compound carries its elements' errors in proportion.", "The states at the Fermi level are averaged over about 0.1 eV.", "The formation energy is relative to ω-Ti (lower in r²SCAN than its usual form), fcc Au and fcc Al.", "Our list of phases has no other structure of this formula, so none was compared."], "structure": {"cell": {"a": 6.422, "c": 4.026}, "sites": [["Ti", "4g", 0.1581, 0.6581, 0], ["Au", "2b", 0, 0, 0.5], ["Al", "4h", 0.361, 0.861, 0.5]], "relaxed_in": "r²SCAN", "before_relaxation": {"source": "a calculated one from the Alexandria database", "space_group": "P4/mbm", "cell": {"a": 6.482, "c": 4.012}, "sites": [["Ti", "4g", 0.1581, 0.6581, 0], ["Au", "2b", 0, 0, 0.5], ["Al", "4h", 0.3616, 0.8616, 0.5]]}}, "values": {"formation_energy_eV_per_atom": -0.441, "energy_above_hull_meV_per_atom": 75, "cohesive_energy_eV_per_atom": 4.44, "band_gap_eV": 0.0, "states_at_fermi_level_per_eV_per_atom": 0.34, "unenhanced_sommerfeld_coefficient_mJ_per_K2_per_mol_of_atoms": 0.79, "density_g_per_cm3": 6.93, "volume_Å3_per_atom": 16.61, "magnetic_order": "none", "formation_energy_with_spin_orbit_eV_per_atom": -0.462, "band_gap_with_spin_orbit_eV": 0.0, "states_at_fermi_level_with_spin_orbit_per_eV_per_atom": 0.34, "dimensions_of_bonding": 3, "is_polar": false, "nearest_neighbours_Å": {"Au–Al": 2.48, "Ti–Al": 2.73}, "neighbours": {"Ti": "6 Al (2 at 2.73 and 4 at 2.78 Å), 5 Ti (1 at 2.87 and 4 at 3.42 Å) and 4 Au at 3.15 Å", "Au": "4 Al at 2.48 Å and 8 Ti at 3.15 Å [cuboctahedron]", "Al": "2 Au at 2.48 Å, 1 Al at 2.52 Å and 6 Ti (2 at 2.73 and 4 at 2.78 Å)"}, "lowest_mixture_of_other_formulas": [{"formula": "TiAuAl", "space_group": "P6_3/mmc", "share_of_atoms": 0.4, "formation_energy_eV_per_atom": -0.555, "structure_is_from": "the Materials Project"}, {"formula": "Ti3AuAl2", "space_group": "Cmmm", "share_of_atoms": 0.4, "formation_energy_eV_per_atom": -0.501, "structure_is_from": "OQMD"}, {"formula": "TiAl2", "space_group": "I4_1/amd", "share_of_atoms": 0.2, "formation_energy_eV_per_atom": -0.471, "structure_is_from": "the Materials Project"}], "energy_above_that_mixture_meV_per_atom": 75}, "notes_on_the_results": {"notes": ["No lower state came from starting with parallel or opposed spins."]}, "run_times": {"relaxation_and_ground_state": ["The learned potential PET-MAD, first guess at the structure, which DFT may not use (10 atoms): 11 s on 4 vCPUs (AMD EPYC).", "Our DFT code, r²SCAN single point, 10 runs: from 8 s (10 atoms, 192 k-points, light settings) to 22 s (20 atoms, 96 k-points, spin-polarised, light settings) on 4 vCPUs (AMD EPYC), summing to 2.4 min.", "Our DFT code, r²SCAN single point (20 atoms, 96 k-points, spin-polarised, light settings): 26 s on 16 vCPUs (AMD EPYC).", "Our DFT code, r²SCAN relaxation (10 atoms, 216 k-points, 6 steps): 22 s on 4 vCPUs (AMD EPYC).", "Our DFT code, r²SCAN single point with band energies (10 atoms, 252 k-points, bands at 153 k-points): 7 s on 16 vCPUs (AMD EPYC).", "Our DFT code, r²SCAN single point with density of states (10 atoms, 175 k-points, 1,400-point k-mesh for the density of states): 9 s on 16 vCPUs (AMD EPYC).", "Our DFT code, r²SCAN+SOC single point with density of states (10 atoms, 175 k-points, 1,400-point k-mesh for the density of states): 24 s on 16 vCPUs (AMD EPYC).", "Together these used 29 vCPU-minutes."]}}